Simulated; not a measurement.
{"formula": "Rb2LaNb2O7", "space_group": "Cmcm", "property": "optical response and colour of a metal", "method": {"name": "r²SCAN", "program": "dft", "known_error": "In our tests on 21 metals, its reflectance near 633 nm missed the measured one by 4 percentage points in the median, but by 19 to 28 in copper, TiN and AuAl₂, and in an earlier test by 38 in VN."}, "notes": ["The spectrum is that of independent particles, without local fields or spin–orbit coupling. The free electrons' damping isn't calculated, but taken as 0.1 eV. The transitions between bands are smeared by 0.1 eV, and their lifetimes, which would smooth peaks and dips, are left out.", "A reflectance is a flat surface's at normal incidence, and the colour is that of its mirror reflection in daylight. They and ε are means over polarisations. The film is free-standing and has that mean ε, and the sunlight is AM1.5G. The sphere is far smaller than the wavelength, and a value for a range is a mean over photon energy. The dip is the lowest clear local minimum from 390 to 750 nm, and its place is only rough.", "The lowest plasmon is taken as the first energy at which ε₁ rises through zero with an ε₂ under 2, or under 5 if that zero is sharp. The strongest peak of energy loss can lie far higher."], "structure": {"cell": {"a": 22.422, "b": 5.706, "c": 5.691}, "sites": [["Rb", "8g", 0.1919, 0.2347, 0.25], ["La", "4c", 0, 0.2392, 0.25], ["Nb", "8g", 0.0935, 0.7487, 0.25], ["O", "4c", 0, 0.802, 0.25], ["O", "8e", 0.0878, 0, 0], ["O", "8e", 0.4271, 0, 0], ["O", "8g", 0.1754, 0.7242, 0.25]], "relaxed_in": "r²SCAN", "starting_structure": "a calculated one from the Materials Project"}, "values": {"unscreened_plasma_energy_of_free_electrons_eV": 2.38, "least_unscreened_plasma_energy_over_polarisations_eV": 0.03, "polarisation_of_plasmon_and_onset": "along c", "lowest_plasmon_eV": 1.49, "interband_onset_eV": 0.69, "width_of_clear_window_above_plasmon_eV": 3.03, "reflectance_percent": {"450 nm": 11, "550 nm": 8, "633 nm": 6, "650 nm": 6}, "permittivity_at_633_nm": {"ε1": 2.7, "ε2": 0.53}, "dip_in_reflectance": {"wavelength_nm": 640, "reflectance_percent": 6}, "interband_ε2": {"0.5 eV": 0.08, "0.75 eV": 0.78, "1 eV": 0.93, "1.25 eV": 0.75, "1.5 eV": 0.65, "2 eV": 0.41, "3 eV": 0.28, "5 eV": 2.1}, "colour_CIELAB": {"L*": 34, "a*": -1, "b*": -9, "C*": 9}, "sunlight_absorbed_by_an_opaque_piece_percent": 78, "daylight_through_a_10_nm_film_percent": 95, "width_of_hyperbolic_range_eV": 0.96, "absorption_of_a_small_sphere_in_water_um2_per_um3": {"400 to 700 nm": 2.2, "700 to 1350 nm": 16}, "mean_interband_ε2_from_800_to_2500_nm": 0.7}, "ground_state": {"method": "r²SCAN", "program": "dft", "energy_above_hull_meV_per_atom": 0, "magnetic_order": "none"}, "notes_on_the_results": {"notes": ["The free electrons' plasma energy is 2.38 eV (0.0 along a, 2.9 along b and 3.0 along c). The plasmon is given for light polarised along c, where the crystal conducts best. With the transitions between bands, the lowest plasmon lies at 1.49 eV, where that polarisation's ε₁ rises through zero and ε₂, with the free electrons' part, is 0.98. By axis, the lowest plasmons are: 6.76 eV along a, 1.40 eV along b and 1.49 eV along c.", "Up to 8 eV, the mean ε₂ of the transitions between bands has local peaks of 1.0 at 0.9 eV, 0.35 at 2.8 eV and 6.4 at 5.8 eV. For light polarised along c, the ε₂ of the transitions between bands first reaches 1 at 0.69 eV. It stays under 1 from the plasmon up to 4.52 eV, which is a clear window of 3.03 eV.", "At 633 nm, by axis, ε is 4.8 + 0.44i along a, 1.7 + 0.65i along b and 1.6 + 0.51i along c. Depending on the polarisation, it reflects 14% along a, 3% along b and 2% along c, a contrast of 12 points.", "Between 0.5 and 5 eV, a small sphere of it in water absorbs with its most prominent peak at 1.07 eV, where its cross-section for each volume is 40 μm² per μm³ and ε is −3.4 + 1.7i for the polarisation that absorbs most. The sphere's plasmon needs ε₁ near −3.5 and a small ε₂.", "From 0.3 eV, the lowest energy that is looked at, to 1.26 eV the crystal is hyperbolic: ε₁ is negative for one polarisation and positive for another, and in both larger in size than ε₂. The loss matters least at 0.56 eV, where ε is 5.0 + 0.04i along a, −20 + 4.8i along b and −22 + 5.0i along c. Its upper end is set by the negative ε₁, and just beyond it ε is −1.3 + 1.3i along c.", "Correlation, which makes the electrons of a narrow d band heavier, is left out, so the real plasma energies are probably lower. r²SCAN misplaces the f levels of La, so the transitions from or to them are unreliable.", "The remaining notes are on the crystal's structure and ground state.", "The ground state's Fermi level lies about 1.3 eV above a gap of about 2.6 eV, with 2 electrons between them for every 24 atoms."]}, "run_times": {"this_property": ["r²SCAN single point with independent-particle optics (24 atoms, 160 k-points, 154 empty bands): 77 min on 16 vCPUs (AMD EPYC)."]}}